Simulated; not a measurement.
{"formula": "Cu2SiS3", "space_group": "Cc", "property": "electric field gradients and quadrupole couplings", "method": {"name": "r²SCAN", "program": "dft", "known_error": "In our tests on 74 crystals, 83 quadrupole couplings of various elements lay typically 10% from the measured ones, and within 25% four times in five, though small ones can be far off."}, "notes": ["The gradients are for atoms at rest. Vzz is the tensor's principal value of largest size. A coupling is the size of eQVzz/h, for the isotope's tabulated quadrupole moment Q (Stone, IAEA, INDC(NDS)-0833, 2021). A site's number counts its element's sites in the structure's order.", "The remaining notes are on the crystal's structure and ground state.", "A crystal with this formula and space group has been made, but this one began from another, predicted structure, and needn't have the same arrangement of atoms.", "r²SCAN puts Cu's and Ag's filled d levels too high, so such a compound's gap is typically 0.6 to 1.1 eV too narrow, and can close."], "caution": "Some of these results are doubtful; see the notes after them.", "structure": {"cell": {"a": 10.975, "b": 6.319, "c": 7.01, "beta": 120.54}, "sites": [["Cu", "4a", 0, 0.0807, 0], ["Cu", "4a", 0.1671, 0.4139, 0.5263], ["Si", "4a", 0.3163, 0.0831, 0.9914], ["S", "4a", 0.1274, 0.0865, 0.3744], ["S", "4a", 0.2924, 0.4044, 0.9005], ["S", "4a", 0.4456, 0.0746, 0.3682]], "relaxed_in": "r²SCAN", "starting_structure": "a calculated one from the Alexandria database"}, "values": {"sites": {"Cu1": {"Vzz_1e21_V_per_m2": 1.86, "asymmetry": 0.34, "Vzz_axis": "at 57° to its shortest bond (to S)", "isotope": "63Cu", "quadrupole_coupling_size_MHz": 9.9, "highest_NQR_line_MHz": 5.04}, "Cu2": {"Vzz_1e21_V_per_m2": 2.3, "asymmetry": 0.45, "Vzz_axis": "at 88° to its shortest bond (to S)", "isotope": "63Cu", "quadrupole_coupling_size_MHz": 12.2, "highest_NQR_line_MHz": 6.32}, "Si": {"Vzz_1e21_V_per_m2": -3.76, "asymmetry": 0.45}, "S1": {"Vzz_1e21_V_per_m2": 10.6, "asymmetry": 0.02, "isotope": "33S", "quadrupole_coupling_size_MHz": 17.7, "highest_NQR_line_MHz": 8.86}, "S2": {"Vzz_1e21_V_per_m2": 10.5, "asymmetry": 0.07, "isotope": "33S", "quadrupole_coupling_size_MHz": 17.5, "highest_NQR_line_MHz": 8.78}, "S3": {"Vzz_1e21_V_per_m2": -10.7, "asymmetry": 0.95, "isotope": "33S", "quadrupole_coupling_size_MHz": 17.9, "highest_NQR_line_MHz": 10.2}}}, "ground_state": {"method": "r²SCAN", "program": "dft", "energy_above_hull_meV_per_atom": 22, "magnetic_order": "none"}, "notes_on_the_results": {"notes": ["By Löwdin's projections, Cu1's d orbitals hold 9.81 electrons, and dxy + dx²−y² − (dxz + dyz)/2 − dz² is 0.00, with z along the axis of Vzz; Cu2's d orbitals hold 9.81 electrons, and dxy + dx²−y² − (dxz + dyz)/2 − dz² is 0.00, with z along the axis of Vzz. These counts move charge from anions to cations, so they compare only between sites with like neighbours, and to about 0.03 electron. A positive imbalance makes Vzz more positive, but uneven p orbitals, which aren't counted, often outweigh it.", "Where the asymmetry is near 1, Vzz's sign and axis say little.", "The remaining notes are on the crystal's structure and ground state.", "Another structure of this formula, one from the Materials Project in space group Cc too but with its atoms arranged differently, lies 16 meV per atom below the crystal."]}, "run_times": {"this_property": ["r²SCAN single point with electric field gradients (12 atoms, 200 k-points): 19 s on 4 vCPUs (AMD EPYC).", "r²SCAN single point (12 atoms, 200 k-points): 39 s on 4 vCPUs (AMD EPYC).", "Together these used 3.9 vCPU-minutes."]}}